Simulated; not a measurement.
{"property": "formation energy and charge levels of a defect in a 2D semiconductor or insulator", "host": "monolayer HfS₂ (1T)", "formula": "HfS2", "defect": "Ti on a site of Hf", "symbol": "Ti_Hf", "series": ["Atoms on a site of Hf, in monolayer HfS₂, with what is put in changing", "Monolayers with Ti on the site of a cation, with the host changing"], "method": "Plane-wave PAW DFT in our DFT code, on a free-standing monolayer that repeats only in its plane, with no symmetry and no vibrations. r²SCAN+rVV10 made 61 rough relaxations in a cell of 36 sites at one k-point, from different sites, remade bonds, random moves and net spins, and from the lowest neutral shapes among 120 relaxations in the learned potential PET-MAD and in another. r²SCAN+rVV10 relaxed the lowest few at each charge in the main cell of 108 sites at Γ, and HSE06, which has no dispersion here, relaxed the lowest few of those, and each charge's shape at the next. r²SCAN+rVV10 also tried HSE06's lowest. rev-vdW-DF2 relaxed only r²SCAN+rVV10's lowest, or failing that HSE06's. Each of these three functionals has its own lattice, which is held. Forces were brought under 0.025 eV/Å. The charges from −2 to +2 were tried. The screened hybrid is a single point on HSE06's structure. It is r²SCAN with a share of exact exchange that follows the sheet's calculated screening, from 10% at short range to 100% at long range. Spin–orbit coupling is only in the values that name it, which are single points with any moment along the normal. Each listed charge's lowest state in the main cell was tested by our DFT code's search for lower electronic states. A charged cell is corrected to a lone defect by our own form of the dielectric-slab correction (after Komsa and others, Phys. Rev. X 4, 031044), with r²SCAN+rVV10's static polarisabilities and the far atoms' potentials.", "lab_check_and_known_error": "This kind missed its lab check for levels, sites and ionisation energies, and passed it for the type of doping. The levels were measured by tunnelling in Mo and W dichalcogenides on substrates, while these sheets are free, and are themselves uncertain by 0.1 to 0.35 eV. With spin–orbit shifts added, HSE06's one-electron levels missed 21 measured depths by 0.30 eV on average (14% of the gap, against a mark of 10%), mostly by being shallower, and ordered 87% of clearly different pairs rightly. Its charge transition levels missed 12 by 0.29 eV (15%), the screened hybrid's by 0.27 (14%), and both ordered only 55% rightly. HSE06 had the measured type of doping in 24 of 26 cases, and the site, shape or spin in 10 of 14, some of them measured on thicker crystals, and two hosts' ionisation energies missed by 3% on average. Before doubtful measurements were set aside those were 25 of 29, 10 of 15 and, for three hosts, 6%. No formation energy was checked against a measurement. In r²SCAN+rVV10, and mostly in Mo and W dichalcogenides, a cell about twice as large moved formation energies and levels by 0.02 eV on average (under 1% of the mean energy or gap), though a shallow carrier's can move by 0.2. In that functional VASP repeated 49 formation energies to 0.02 eV on average (0.7% of their mean size), and 99 levels to under 0.01 eV (0.3% of the gap). In 59 cases from across this kind, a search with three times the starts found an HSE06 state that was over 0.1 eV lower (4% of a typical gap) at 10 of 195 charges, by up to 0.85 eV, though at none in a Mo or W dichalcogenide.", "definitions": "A defect counts as named while its guests stay near their sites and no other atom leaves its own by most of a bond. Other defects of the same atoms, such as swaps, weren't searched in full. Charge transition levels are thermodynamic, between the lowest shapes and spins found at each charge, and include the weakly screened energy of charging a sheet in vacuum. Of the band gaps, only the screened hybrid's and G₀W₀'s have that energy too, so a level just beyond another method's edge (a negative depth) can be inside a free sheet's gap. The screened hybrid's depths can be a few tenths of an eV too large, as its gap is mostly wider than G₀W₀'s and lacks spin–orbit coupling. A substrate or a dielectric would narrow the gap, and make donors and acceptors shallower. A carrier spreads over the cell if its mean weight on the outer half of the atoms is over 60% of that on all. A charge that is only such a carrier isn't counted, and a method that doesn't hold a charge has no value for its levels. A defect that is positive at mid-gap acts as a donor, and one that is negative as an acceptor, while a neutral one may still be a deep trap. There two charges are given where a level lies within 0.1 eV, and a neutral defect's spread carrier counts as given up. The screening length is 2π times the in-plane polarisability. One-electron levels are Kohn–Sham eigenvalues above that method's valence band, aligned by the far atoms with no charge correction. They're among the ten bands on either side of the last filled one, less those that spread over the cell. Without spin or spin–orbit coupling each holds two electrons. HSE06's solid reservoirs have r²SCAN+rVV10's cells, which are scaled to its own minimum unless they hold layers, chains or molecules. In a limit that is rich in one of the host's elements, the monolayer sets the other's, and no further compound is considered. A method in which the monolayer is unstable against its elements has no such limits. Heights count from the bent sheet, and nearest atoms are in Å from the defect's middle, with z along the normal. Moments are Hirshfeld's. A small v is a vacancy.", "notes": ["In HSE06 the level to the charge +1 lies well inside the valence band, and isn't listed.", "In the screened hybrid the charge +2 is stable over less than 0.15 eV, which is within the method's error.", "In the screened hybrid the charge -2 is stable over less than 0.15 eV, which is within the method's error."], "host_values": {"lattice_constants_Å": {"HSE06": [3.649], "r²SCAN+rVV10": [3.633], "rev-vdW-DF2": [3.629]}, "bonds_in_HSE06_Å": {"Hf–S": [2.55]}, "band_gap_eV": {"HSE06": 2.18, "screened hybrid": 3.05, "r²SCAN+rVV10": 1.63, "rev-vdW-DF2": 1.22, "r²SCAN+rVV10 with spin–orbit coupling": 1.56, "G₀W₀ from r²SCAN, on HSE06's structure": 3.04}, "valence_band_from_the_vacuum_eV": {"HSE06": -7.06, "screened hybrid": -7.5, "r²SCAN+rVV10": -6.71, "rev-vdW-DF2": -6.52, "r²SCAN+rVV10 with spin–orbit coupling": -6.64}, "static_screening_length_in_r²SCAN+rVV10_Å": 101.8, "carriers_trapped_by_the_perfect_sheet": {"about": "In the same cells and methods, the sheet with no defect was searched for a pair of holes or of electrons that traps itself, from joined atoms and broken bonds, and in HSE06 for a single carrier, from a few distortions. A positive depth means that they are lower trapped than in the band, and a negative one that the state is metastable. No barrier to trapping was calculated, and none of this was checked against a measurement.", "states": [{"carriers": "two holes", "structure_in_HSE06": "Of the host's atoms, these have drawn together: S–S from 3.65 to 2.09 Å. Of the host's atoms, these have drawn apart: Hf–S from 2.55 to 3.66 Å (×2). The sheet bends by 0.2 Å across the cell.", "transition": "(+2/0)", "above_the_valence_band_eV": {"HSE06": -0.27, "screened hybrid": 0.06, "r²SCAN+rVV10": -0.7}}]}, "formation_energy_eV_per_formula_unit": {"HSE06": -5.32, "r²SCAN+rVV10": -5.21, "rev-vdW-DF2": -4.72}}, "formation_energy_when_neutral_eV": {"from hcp Ti and hcp Hf": {"HSE06": 1.05, "r²SCAN+rVV10": 1.03, "rev-vdW-DF2": 0.92}, "on the two limits": "They are lower bounds, since a guest's own compounds with the host's elements may form first, which can raise them by several eV.", "Hf-rich, with Ti from hcp Ti": {"HSE06": 1.05, "r²SCAN+rVV10": 1.03, "rev-vdW-DF2": 0.92}, "S-rich, with Ti from hcp Ti": {"HSE06": -4.27, "r²SCAN+rVV10": -4.17, "rev-vdW-DF2": -3.79}}, "charge_with_the_Fermi_level_at_mid_gap": {"HSE06": "0", "screened hybrid": "0", "r²SCAN+rVV10": "0", "rev-vdW-DF2": "0"}, "charges_stable_within_the_gap": {"HSE06": [0, -1], "screened hybrid": [2, 0, -1, -2]}, "charge_transition_levels": [{"transition": "(+2/0)", "caution": "Some of these results are doubtful; see the notes after them.", "from_the_vacuum_eV": {"HSE06": -7.19, "screened hybrid": -7.28, "r²SCAN+rVV10": -7.27, "rev-vdW-DF2": -7.17, "r²SCAN+rVV10 with spin–orbit coupling": -7.27}, "above_the_valence_band_eV": {"HSE06": -0.13, "screened hybrid": 0.21, "r²SCAN+rVV10": -0.56, "rev-vdW-DF2": -0.65, "r²SCAN+rVV10 with spin–orbit coupling": -0.63}, "below_the_conduction_band_eV": {"HSE06": 2.32, "screened hybrid": 2.84, "r²SCAN+rVV10": 2.19, "rev-vdW-DF2": 1.88, "r²SCAN+rVV10 with spin–orbit coupling": 2.19}, "notes_on_the_results": {"caution": ["In HSE06 and the screened hybrid the perfect sheet's own level for trapped holes is deeper than this one or within 0.2 eV of it, so in this step the defect holds them little better, if at all. In the screened hybrid the two carriers come together (negative U), as no stable state was found at the charge +1."]}}, {"transition": "(0/-1)", "from_the_vacuum_eV": {"HSE06": -5.39, "screened hybrid": -5.36, "r²SCAN+rVV10": -5.19, "rev-vdW-DF2": -5.24, "r²SCAN+rVV10 with spin–orbit coupling": -5.19}, "above_the_valence_band_eV": {"HSE06": 1.67, "screened hybrid": 2.14, "r²SCAN+rVV10": 1.52, "rev-vdW-DF2": 1.28, "r²SCAN+rVV10 with spin–orbit coupling": 1.45}, "below_the_conduction_band_eV": {"HSE06": 0.51, "screened hybrid": 0.92, "r²SCAN+rVV10": 0.11, "rev-vdW-DF2": -0.06, "r²SCAN+rVV10 with spin–orbit coupling": 0.11}}, {"transition": "(-1/-2)", "from_the_vacuum_eV": {"HSE06": -4.34, "screened hybrid": -4.45, "r²SCAN+rVV10": -4.56, "rev-vdW-DF2": -4.75, "r²SCAN+rVV10 with spin–orbit coupling": -4.56}, "above_the_valence_band_eV": {"HSE06": 2.71, "screened hybrid": 3.05, "r²SCAN+rVV10": 2.15, "rev-vdW-DF2": 1.77, "r²SCAN+rVV10 with spin–orbit coupling": 2.08}, "below_the_conduction_band_eV": {"HSE06": -0.53, "screened hybrid": 0.01, "r²SCAN+rVV10": -0.52, "rev-vdW-DF2": -0.54, "r²SCAN+rVV10 with spin–orbit coupling": -0.52}}], "agreement_of_the_methods": "HSE06, r²SCAN+rVV10 and rev-vdW-DF2 agree on the sign of the formation energy from the elements, and span 0.13 eV, or 12% of the largest. HSE06, screened hybrid, r²SCAN+rVV10 and rev-vdW-DF2 agree on its charge at mid-gap. From the vacuum, the 4 functionals' (+2/0) levels span 0.11 eV, or 5% of HSE06's gap. From the vacuum, the 4 functionals' (0/-1) levels span 0.20 eV, or 9% of HSE06's gap. From the vacuum, the 4 functionals' (-1/-2) levels span 0.41 eV, or 19% of HSE06's gap.", "states": [{"charge": 2, "method": "HSE06", "net_spin_μB": 0, "structure": "One Ti lies 0.53 Å sideways from a site of Hf, with 6 S at 2.25 (×2), 2.47 (×2) and 2.49 (×2) Å and 5 Hf at 3.32, 3.48 (×2) and 3.96 (×2) Å. Of the host's atoms, these have drawn together: S–S from 3.56 to 2.16 Å. The sheet bends by 0.2 Å across the cell.", "Bader_charges_e": ["Ti +1.88"], "one_electron_levels_in_the_gap_eV": {"HSE06": ["2.08: empty, 41% on Hf, 38% on S, 21% on Ti"], "r²SCAN+rVV10 with spin–orbit coupling": ["1.38 (×2): empty", "1.46 (×4): empty", "1.49 (×2): empty"]}, "charge_correction_eV": 1.88, "nearest_atoms": ["Ti 0.00 0.00 0.00", "S -0.57 -2.26 -0.87", "S -1.68 -1.63 0.87", "S 1.62 0.67 -1.42", "S -0.23 1.73 1.42", "S -1.87 0.65 -1.47", "S 1.50 -1.30 1.48", "Hf 1.66 2.87 0.00", "Hf 3.45 -0.42 0.13", "Hf -2.09 2.78 -0.13", "Hf -3.93 -0.42 -0.33", "Hf 1.59 -3.61 0.34"], "next_states_found": [{"higher_by_eV": {"HSE06": 0.04}, "net_spin_μB": 0, "structure": "One Ti lies 0.21 Å along the normal and 0.07 Å sideways from a site of Hf, with 6 S at 2.35 (×2) and 2.46 (×4) Å and 6 Hf at 3.60 (×2), 3.77 (×2) and 3.88 (×2) Å. Of the host's atoms, these have drawn together: S–S from 3.65 to 2.07 Å. Of the host's atoms, these have drawn apart: Hf–S from 2.55 to 3.61 Å (×2). The sheet bends by 0.1 Å across the cell."}]}, {"charge": 0, "method": "HSE06", "net_spin_μB": 0, "structure": "One Ti lies on a site of Hf, with 6 S at 2.45 (×5) and 2.46 Å and 6 Hf at 3.62 Å.", "Bader_charges_e": ["Ti +1.96"], "one_electron_levels_in_the_gap_eV": {"HSE06": ["2.11 (×3): empty, 40% on Hf, 36% on S, 24% on Ti"], "r²SCAN+rVV10 with spin–orbit coupling": ["1.38 (×4): empty", "1.40 (×2): empty"]}, "nearest_atoms": ["Ti 0.00 0.00 0.00", "S 0.00 -2.01 -1.39", "S 1.74 1.01 -1.39", "S -1.75 1.01 -1.39", "S 1.74 -1.00 1.41", "S -1.75 -1.00 1.41", "S 0.00 2.02 1.41", "Hf 1.81 -3.13 0.01", "Hf -1.81 3.13 0.01", "Hf 3.61 0.01 0.01", "Hf 1.80 3.14 0.01", "Hf -1.81 -3.12 0.01", "Hf -3.62 0.01 0.01"]}, {"charge": -1, "method": "HSE06", "net_spin_μB": 1, "structure": "One Ti lies on a site of Hf, with 6 S at 2.49 (×2) and 2.54 (×4) Å and 6 Hf at 3.55 (×2) and 3.59 (×4) Å.", "largest_moments_μB": ["Ti 0.84"], "Bader_charges_e": ["Ti +1.77"], "one_electron_levels_in_the_gap_eV": {"HSE06": ["0.71: up, filled, 66% on Ti, 26% on S, 8% on Hf"], "r²SCAN+rVV10 with spin–orbit coupling": ["1.17: filled"]}, "charge_correction_eV": 0.48, "nearest_atoms": ["Ti 0.00 0.00 0.00", "S -1.80 1.04 -1.38", "S 1.79 -1.03 1.39", "S -0.01 -2.08 -1.44", "S 1.80 1.05 -1.45", "S 0.00 2.09 1.45", "S -1.81 -1.04 1.46", "Hf -1.78 -3.08 0.01", "Hf 1.78 3.08 0.00", "Hf -1.79 3.12 0.05", "Hf 1.79 -3.11 -0.05", "Hf 3.59 0.01 -0.05", "Hf -3.60 0.00 0.06"]}, {"charge": -2, "method": "HSE06", "net_spin_μB": 2, "structure": "One Ti lies on a site of Hf, with 6 S at 2.58 Å and 6 Hf at 3.54 Å.", "largest_moments_μB": ["Ti 1.30", "Hf 0.05", "Hf 0.05", "Hf 0.05", "Hf 0.05", "Hf 0.05", "Hf 0.05"], "Bader_charges_e": ["Ti +1.59"], "one_electron_levels_in_the_gap_eV": {"HSE06": ["1.53 (×2): up, filled, 57% on Ti, 26% on S, 17% on Hf"], "r²SCAN+rVV10 with spin–orbit coupling": ["1.40 (×2): filled"]}, "charge_correction_eV": 1.91, "nearest_atoms": ["Ti 0.00 0.00 0.00", "S 0.00 2.12 1.46", "S 0.00 -2.12 -1.46", "S 1.84 -1.06 1.46", "S -1.84 1.06 -1.46", "S -1.84 -1.06 1.46", "S 1.84 1.06 -1.47", "Hf -3.54 0.00 0.00", "Hf 3.54 0.00 0.00", "Hf -1.77 3.06 0.00", "Hf 1.77 -3.06 0.00", "Hf 1.77 3.06 0.00", "Hf -1.77 -3.06 0.00"], "next_states_found": [{"higher_by_eV": {"HSE06": 0.49}, "net_spin_μB": 0, "structure": "One Ti lies on a site of Hf, with 6 S at 2.47 (×2) and 2.50 (×4) Å and 6 Hf at 3.54 (×2) and 3.58 (×4) Å."}]}], "run_times": ["r²SCAN+rVV10 single point in our DFT code (36 atoms): 14 s on 4 vCPUs (AMD EPYC).", "r²SCAN+rVV10 rough relaxations of the search, up to eight in turn, in our DFT code, 14 runs (36 atoms): 51 to 691 s each on 4 vCPUs (AMD EPYC, Intel Xeon).", "relaxations with a learned potential, and not DFT (36 atoms): 5 s on one shared H100.", "relaxations with the learned potential PET-MAD, and not DFT (36 atoms): 53 s on 16 vCPUs (Intel Xeon).", "r²SCAN+rVV10 single point in our DFT code, 6 runs (108 atoms): 40 to 169 s each on 16 vCPUs (AMD EPYC, Intel Xeon).", "r²SCAN+rVV10 relaxation in our DFT code, 8 runs (108 atoms): 70 to 387 s each on 16 vCPUs (AMD EPYC).", "HSE06 single point in our DFT code (108 atoms): 17 s on one H200.", "HSE06 relaxation in our DFT code, 4 runs (108 atoms): 205 to 670 s each on 16 vCPUs (AMD EPYC, Intel Xeon).", "HSE06 relaxation in our DFT code, 4 runs (108 atoms): 12 to 33 s each on one H200.", "HSE06 relaxation in our DFT code (108 atoms): 20 s on one H100.", "HSE06 search for a lower electronic state in our DFT code, 2 runs (108 atoms): 1,386 to 4,186 s each on 16 vCPUs (AMD EPYC, Intel Xeon).", "r²SCAN+rVV10 search for a lower electronic state in our DFT code, 5 runs (108 atoms): 157 to 518 s each on 16 vCPUs (AMD EPYC, Intel Xeon).", "screened hybrid single point in our DFT code (108 atoms): 38 s on one H200.", "screened hybrid single point with a search for a lower electronic state in our DFT code (108 atoms): 1,358 s on 32 vCPUs (AMD EPYC).", "rev-vdW-DF2 single point in our DFT code (108 atoms): 30 s on 16 vCPUs (AMD EPYC).", "rev-vdW-DF2 relaxation with a search for a lower electronic state in our DFT code, 4 runs (108 atoms): 60 to 345 s each on 16 vCPUs (AMD EPYC, Intel Xeon).", "r²SCAN+rVV10 spin–orbit single point in our DFT code (108 atoms): 22 s on one H100.", "r²SCAN+rVV10 spin–orbit single point with a search for a lower electronic state in our DFT code (108 atoms): 1,066 s on 32 vCPUs (Intel Xeon).", "HSE06 search for a lower electronic state in our DFT code, 3 runs (108 atoms): 54 to 57 s each on one H200.", "screened hybrid single point with a search for a lower electronic state in our DFT code, 3 runs (108 atoms): 43 to 171 s each on one H200.", "r²SCAN+rVV10 spin–orbit single point with a search for a lower electronic state in our DFT code, 3 runs (108 atoms): 21 to 51 s each on one H200."]}